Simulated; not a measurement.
{"formula": "KNbO3", "space_group": "Amm2", "property": "Bader charges", "method": {"name": "r²SCAN, with Bader's analysis of the density", "program": "our DFT code", "known_error": "In our tests on over 100 crystals, our DFT code's and VASP's mean charges of an element differed by 0.01 e in the median, and by about 0.3 e at most, in perchlorates, where our DFT code's match a calculation with all the electrons."}, "notes": ["A Bader charge is not an oxidation state: in a salt it's usually smaller, and in an alloy it also counts how the atoms share the space.", "Our own script averages the atoms' charges, and gives any maximum of the density on a bond between two like atoms of a non-metal or metalloid to those atoms.", "The remaining notes are on the crystal's structure and ground state.", "The gap in r²SCAN is typically 20 to 30% too narrow, by our tests."], "values": {"mean_charges_e": {"K": 0.84, "Nb": 2.85, "O": -1.23}, "mean_basin_volumes_Å3": {"K": 15.8, "Nb": 9.2, "O": 13.4}}, "structure": {"cell": {"a": 3.966, "b": 5.716, "c": 5.742}, "sites": [["K", "2a", 0, 0, 0], ["Nb", "2b", 0.5, 0, 0.4854], ["O", "2a", 0, 0, 0.5226], ["O", "4e", 0.5, 0.2463, 0.2703]], "relaxed_in": "r²SCAN", "starting_structure": "a measured one from the Crystallography Open Database"}, "ground_state": {"method": "r²SCAN", "program": "our DFT code", "energy_above_hull_meV_per_atom": 0, "magnetic_order": "none"}, "run_times": {"this_property": ["Our DFT code, r²SCAN single point with Bader charges (5 atoms, 600 k-points): 4 s on 4 vCPUs (AMD EPYC)."]}}